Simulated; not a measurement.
{"formula": "K3Rh3NpS8", "space_group": "R-3m", "property": "effective masses", "method": {"name": "r²SCAN without spin–orbit coupling or phonons, as the bare bands' conductivity masses, averaged over each edge's carriers at 300 K", "program": "The DFT code and BoltzTraP2 26.3.1"}, "notes": ["A carrier's mass is the harmonic mean over directions.", "The distance to the next band is the least at one k-point, among the states within 0.1 eV of the edge.", "The masses are averaged over magnetic domains.", "The moments are held in their order, which a real crystal may have lost at 300 K. Another order, even of nearly the same energy, can halve or double a heavy mass.", "In reality an actinide's 5f bands are much changed by spin–orbit coupling and by correlation, which are left out, so the figures for any edge that is made of them are only a rough guide.", "The remaining notes are on the crystal's structure and ground state.", "A partly filled 5f shell has several states in r²SCAN, and a calculation can end in one that is up to 0.1 eV per atom above the lowest, with another gap and another ranking of the magnetic orders.", "The ground state's moments on neptunium are the spins alone, without the orbital moments that spin–orbit coupling brings. The real moments on neptunium, and their order, may be quite different, or they may vanish.", "r²SCAN puts the filled 5f levels of neptunium too high and the empty ones too low, so the real gap may be much wider than r²SCAN's.", "r²SCAN can choose the wrong magnetic order, or give one to a crystal that really has none."], "caution": "Some of these results are doubtful; see the notes after them.", "values": {"electron_mass_mₑ": 0.61, "electron_masses_by_direction_mₑ": {"in the ab plane": 0.5, "along c": 1.1}, "electron_density_of_states_mass_mₑ": 1.7, "effective_density_of_conduction_states_at_300_K_per_cm3": 5.7e+19, "distance_to_the_next_conduction_band_of_its_spin_eV": 0.01, "hole_mass_mₑ": 9.0, "hole_masses_by_direction_mₑ": {"in the ab plane": 7.0, "along c": 21}, "hole_density_of_states_mass_mₑ": 9.9, "effective_density_of_valence_states_at_300_K_per_cm3": 7.8e+20, "distance_to_the_next_valence_band_of_its_spin_eV": 0.31}, "structure": {"cell": {"a": 7.219, "c": 21.802}, "sites": [["K", "9d", 0.5, 0, 0.5], ["Rh", "9e", 0.5, 0, 0], ["Np", "3a", 0, 0, 0], ["S", "6c", 0, 0, 0.2787], ["S", "18h", 0.1508, 0.8492, 0.6028]], "relaxed_in": "r²SCAN", "starting_structure": "a calculated one from the Alexandria database"}, "ground_state": {"method": "r²SCAN", "program": "dft", "energy_above_hull_meV_per_atom": 47, "magnetic_order": "antiferromagnetic"}, "notes_on_the_results": {"notes": ["The gap of these bands, 0.82 eV, is well under HSE06's, 2.03, so their edges may be other states than the real ones, or have other shapes.", "The magnetic cell is twice as large as the crystal's primitive cell. That folds the bands, so the next band can be the same one, brought from another wavevector."], "on_the_method": {"known_error": "We have no test on magnets or on bands as narrow as its holes', whose masses depend strongly on the functional, and whose real carriers often hop as small polarons."}}, "run_times": {"this_property": ["r²SCAN single point with band energies, 6 runs (30 atoms, 64 k-points, spin-polarised): from 77 s (bands at 31 k-points) to 8.2 min (bands at 213 k-points) on 16 vCPUs (Intel Xeon), summing to 29 min.", "BoltzTraP2, band interpolation and Boltzmann transport (30 atoms, 20 bands, 473 irreducible k-points): 7 s on 4 vCPUs (Intel Xeon).", "Together these used 7.7 vCPU-hours."]}}